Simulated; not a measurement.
{"formula": "Cd4SeS3", "space_group": "Pmn2_1", "property": "point defect", "of": {"defect": "interstitial H"}, "method": {"name": "DD-RSH-CAM supercell at one k-point, with the atoms held where r²SCAN+rVV10 left them after a search in PBEsol, and corrected for its size", "program": "VASP 6.6.1, with our DFT code for the band gap and the permittivities, and pydefect 0.10.1 for the correction", "known_error": "Hydrogen's levels were 0.13 eV from measured ones on average in eight semiconductors."}, "notes": ["Charges from +1 to −1 were calculated, in a supercell of 48 atoms whose images lie 9.9 Å apart. There, at one mean-value k-point, away from Γ, VASP relaxed 13 defect structures with PBEsol, and then, with r²SCAN+rVV10, the best at each charge that the defect held. A relaxation stops, often at its first step in the second functional, once it is predicted to gain under 4 meV more in the first or 8 meV in the second, and that gain is counted. One that runs out of steps may have up to 50 meV left. The size correction (after Kumagai and Oba) uses a static permittivity of 8.8 to 9.4 by axis.", "Only its likeliest places were calculated, so a lower one may have been missed. Only the nearest neighbours are listed, so longer bonds may be left out.", "The remaining notes are on the crystal's structure and ground state.", "The gap in r²SCAN+rVV10 is typically 20 to 30% too narrow, by our tests."], "values": {"host_band_gap_eV": 2.61, "stable_charges": [1, -1], "transition_levels": [{"charges": "+1/-1", "above_valence_band_eV": 2.36, "below_conduction_band_eV": 0.25}]}, "structure": {"cell": {"a": 8.371, "b": 7.25, "c": 6.812}, "sites": [["Cd", "2a", 0, 0.163, 0], ["Cd", "2a", 0, 0.8217, 0.4838], ["Cd", "4b", 0.2439, 0.6624, 0.9828], ["Se", "2a", 0, 0.1649, 0.6116], ["S", "2a", 0, 0.8295, 0.1113], ["S", "4b", 0.2491, 0.3342, 0.1104]], "relaxed_in": "r²SCAN+rVV10", "starting_structure": "a calculated one from the Alexandria database"}, "ground_state": {"method": "r²SCAN+rVV10", "program": "our DFT code", "energy_above_hull_meV_per_atom": 2, "magnetic_order": "none"}, "notes_on_the_results": {"notes": ["VASP then ran DD-RSH-CAM on three of the defect's structures and on the perfect cell, with the atoms held. Those are the states that were stable in r²SCAN or might become so, and the hybrid hasn't tested any other charge. The valence-band top is the perfect cell's highest level, moved by r²SCAN's step from its k-point to the true top, and the gap of 2.6 eV is DD-RSH-CAM's by our DFT code. DD-RSH-CAM's share of exact exchange falls from 100% at short range to 18% at long range, which is the inverse of the crystal's electronic permittivity, and is half way between at 0.4 Å.", "As the Fermi level rises through the gap, the defect's charge goes from +1 to −1. (+1/−1) lies 2.36 eV above the valence-band top and 0.25 eV below the conduction-band bottom. It takes more than one electron at once (negative U), and there the charge 0 lies 0.22 eV higher by a hydrogen-like estimate.", "Counting from the valence-band top, the study from r²SCAN+rVV10's energies, in HSE06's gap of 2.0 eV, has (+1/−1) at 1.81 eV. That puts (+1/−1) 0.24 eV below HSE06's conduction-band bottom.", "At a charge of +1, it has 1 S at 1.35 Å. At a charge of −1, it has 2 Cd at 1.97 Å."]}, "run_times": {"this_property": ["Our DFT code, r²SCAN DFPT permittivity and Born charges with their ground state (16 atoms, 72 k-points, further k-points of its own for the field's response): 4.4 min on 16 vCPUs (Intel Xeon).", "Our DFT code, RPA@r²SCAN dielectric matrix at one q-point with its ground state (16 atoms, 2 k-points, 1,725 empty bands, 150 eV screening cutoff): 61 s on 16 vCPUs (AMD EPYC).", "Our DFT code, DD-RSH-CAM single point (16 atoms, 32 k-points): 6.2 min on 16 vCPUs (Intel Xeon).", "Our DFT code, r²SCAN single point, 2 runs (16 atoms): 15 s (24 k-points) and 40 s (96 k-points) on 4 vCPUs (AMD EPYC).", "Our DFT code, r²SCAN single point with band energies (16 atoms, 24 k-points, bands at 72 k-points): 18 s on 16 vCPUs (AMD EPYC).", "Our DFT code, r²SCAN single point with band energies (16 atoms, 24 k-points, bands at 5 k-points): 21 s on 4 vCPUs (AMD EPYC).", "Our DFT code, HSE06 single point (16 atoms, 36 k-points): 2.8 min on 16 vCPUs (AMD EPYC).", "Our DFT code, r²SCAN single point with band energies (16 atoms, 54 k-points, bands at 4 k-points): 33 s on 4 vCPUs (Intel Xeon Platinum 8259CL).", "Our DFT code, r²SCAN DFPT Γ-point phonons, permittivity and Born charges with their ground state (16 atoms, 36 k-points, 100-point k-mesh for the density and further k-points of its own for the field's response): 7.2 min on 4 vCPUs (Intel Xeon 6975P-C).", "pydefect, finite-size charge corrections, 15 runs: 2 to 4 s each on 4 vCPUs (AMD EPYC), summing to 34 s.", "Its runs, timed or not, include those on the perfect crystal, and the semilocal search for the defect's structures."]}}